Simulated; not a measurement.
{"film": "amorphous Ga–Zn oxide (Ga:Zn = 1:1)", "defect": "an oxygen vacancy", "series": "Oxygen vacancies in amorphous Ga–Zn oxide (Ga:Zn = 1:1), from site to site", "method": "Plane-wave PAW DFT in our DFT code, at the one k-point (¼, ¼, ¼) and at the film's own fixed lattice. r²SCAN found the structures, with the middle of a smooth cutoff at 330 eV in the searches and then at 540 eV. HSE06, DD-PBE0 and HISS are single points at those structures, at 510 eV. DD-PBE0 has 1/ε∞ = 0.306 of exact exchange, by the film's calculated ε∞, and HISS is a double range-separated hybrid. An even number of electrons was relaxed without spin, and then tested for a lower magnetic state in r²SCAN, but in the hybrids only at saddles with a narrow gap. \"HSE06, relaxed\" is no single point, but has each structure converged again in HSE06. At each charge DFT relaxed starting structures about the site, and for a full shell that stayed there a learned potential proposed more. The lowest form at the site was taken, which needn't be the lowest in the cell. Where hops were searched, it then settled, step by step, into any lower minimum that it reaches with its electrons kept, either over less than 0.2 eV or, if that minimum is no hop away, by a way no higher than its lowest hop. Values are for the settled form unless they say otherwise. A vacancy lies at that O site of the perfect film which is left over when all O are matched to those by the least movement, so it can move while trapped electrons stay on some of the same metals. An ionised one often settles at another site, and its main level then includes that move. Annealing, which wasn't done, would let an ionised one find lower sites and the glass close up further about it, and so raise its levels. A formation energy has the Fermi level at the conduction edge, counts O from ½O₂ and H from ½H₂ at rest, and has Kumagai and Oba's correction for a charge's images. A level (q/q′) is the Fermi level at which those charges tie. Levels are counted from the same method's conduction edge in the perfect cell, with its atoms at rest, so a negative one is in the gap and a positive one in the band. That edge is at Γ, from a 2×2×2 mesh. Electrons that spread over more than a quarter of the atoms are the band's, and give no value. Atoms' shares and charges, lengths and harmonic wavenumbers are r²SCAN's. A free energy adds the ideal gas and three modes for each atom that comes or goes, and no other change in the film's vibrations or edges. To see whether the glass itself had relaxed, each full shell's form was undone, with any missing O put back in the best of up to 25 holes. A form one hop away wasn't, and may include such a gain. It's the end of one of the lowest few hops, and others may end lower. In, Ga and Zn count as bonded to O within 2.65, 2.35 and 2.5 Å, and to H within 2.45, 2.2 and 2.25. A bond to O is broken or made if it passes that by 0.15 Å on both sides. Coordinates are in Å from the O, the vacant site, the H or the middle of two H.", "film's_making": "The film is modelled by 8 cubic, periodic and stoichiometric cells of 162 atoms, with no surface and no hydrogen of their own. A learned potential cooled each from a melt, at 10 K/ps from 1,900 to 700 K, at no pressure. r²SCAN relaxed the cells to zero pressure, though a cube keeps a shear stress of about 1 GPa, and aged them: it put a vacancy (neutral, and +2) or a proton at each O, or a hydride beside each metal atom, relaxed, undid that and relaxed again, and kept any form that was over 0.04 eV lower with no O–O or metal–metal bond. A wider search can still find lower ones. A sputtered or ALD film isn't made so, and its structure may differ.", "known_errors": "At 34 sites r²SCAN's search was repeated with twice the effort and another seed. Of their 60 forms, 49 kept their energy within 0.05 eV. Seven came out lower, by up to 0.4 eV (about 30% of r²SCAN's gap), and four higher, by up to 0.75. Forms in five compositions were relaxed again in cells eight times as large, in r²SCAN at the lower cutoff and with no new search. Some bare vacancies then gave their electrons to the band, and fell by 0.4 to 1.5 eV (30% of r²SCAN's gap or more), so the small cell can hold forms that a film wouldn't. They were all three neutral ones whose filled level lay within 0.3 eV of the conduction edge, three of 13 from there to 0.7, and seven of nine at +1 within 0.6, but none of 13 deeper forms. With electrons kept at the defect, 39 levels moved by 0.05 eV (root mean square; 4% of that gap), and 81 formation energies by 0.06, but 20 others, in which more than five atoms move over 0.5 Å, by 0.18 (15%). At the same structures, 16 r²SCAN levels differed in VASP by 0.04 eV, and 40 formation energies by 0.07 (root mean squares; 3 and 5% of the gap). From each method's conduction edge, 29 levels lay on average 0.57 eV higher in r²SCAN than in the RPA with G₀W₀'s edge, and 0.40 higher in HSE06 (19 and 14% of G₀W₀'s gap). DD-PBE0's and HISS's differed from the RPA's by 2 and 5% of it (root mean squares), though their gaps are 17% wider. Where the ionised vacancy barely stays at its site, how far it settles depends on the search. ", "lab_check": "We found no measured thermodynamic level or formation energy of this defect in an amorphous film, so those and their trends with composition are unchecked. In crystalline ZnO, each method makes the vacancy deep, with no stable +1 charge, as is observed. Its filled level's depth there was 32% (1.0 eV) less than its absorption peak's energy in HSE06, which misses our bar of 0.8 eV, and 9 to 11% less in DD-PBE0 and HISS. With no bar set, 53 neutral vacancies' filled levels in amorphous InGaZnO₄ were compared with the mean optical depths of states in two sorts of transistor, which were put down to vacancies only by comparison with DFT. On average HSE06's were 17 and 31% too shallow, DD-PBE0's 36 and 13% too deep, and HISS's within 15%. HSE06's gap of amorphous InGaZnO₄ is 21% under measured ones, and DD-PBE0's and HISS's are 8 to 9% over.", "cell": {"atoms": "Ga36 Zn36 O90", "side_Å": 12.64, "film's_density_g/cm³": 5.17}, "site": "cell 4, site 106 (GaZn2), an O that was chosen at random, apart from its cell's others", "that_O_in_the_perfect_film": {"its_metals_(and_how_many_O_each_has)": "Ga at 1.84 Å (4 O), Zn at 1.90 Å (4 O), Zn at 1.92 Å (5 O)", "Bader_charge_e": -1.31, "electron's_potential_energy_over_the_mean_at_O_eV": 0.12, "atoms_within_3.5_Å_xyz": "O 0.00 0.00 0.00; Ga -0.64 1.23 1.21; Zn 1.81 0.32 -0.48; Zn -0.74 -1.56 -0.84; O -0.88 2.71 0.12; O -2.19 0.67 1.92; Ga -0.26 2.55 -1.62; O 1.52 1.96 -1.78; O 2.66 -1.29 -0.86; O -2.06 -2.13 0.97; O 0.53 1.83 2.56; O 2.99 1.37 0.79; O -2.35 -1.47 -1.98; O -1.36 1.65 -2.77"}, "cell's_gap_eV": {"r²SCAN": 1.6, "HSE06": 2.83, "DD-PBE0": 4.1, "HISS": 3.76, "HSE06, relaxed": 2.86}, "calculated_static_permittivity_in_the_correction": 10.8, "charges": [{"charge": "+2", "starting_structures": "28, of which 2 went to another place or bonding", "has_settled_at_another_O_site": {"its_metals_(and_how_many_O_each_has)": "Ga at 1.88 Å (5 O), Zn at 1.91 Å (4 O), Zn at 1.98 Å (5 O), Zn at 2.34 Å (5 O)", "Bader_charge_e": -1.28, "electron's_potential_energy_over_the_mean_at_O_eV": 0.21}, "from_the_chosen_site_Å": 3.41, "film's_change": {"furthest_move": "O by 3.93 Å", "move_over_0.5_Å": "9 O, 1 Ga and 7 Zn", "bonds_broken": "3 Ga–O and 13 Zn–O", "bonds_made": "3 Ga–O and 13 Zn–O"}, "atoms_within_3.5_Å_xyz": "O -1.04 1.08 1.34; Ga -1.91 -0.42 0.77; O -0.87 -1.89 0.31; Zn 1.07 -0.82 -2.39; Zn 0.34 -2.06 1.81; O 2.48 -0.87 -1.03; Zn -0.90 2.77 0.24; O 0.49 1.08 -2.79; O 0.68 -0.56 3.06; O -1.99 2.19 -1.22; Ga -0.49 0.85 3.09; O -3.30 -0.40 -0.35; O 2.25 -2.11 1.50; Zn -2.87 0.60 -1.90", "formation_energy_eV": {"r²SCAN": 2.91, "HSE06": 3.26, "DD-PBE0": 4.31, "HISS": 4.13, "HSE06, relaxed": 3.31}, "of_which_the_images'_correction_in_r²SCAN_eV": 0.42, "formation_energy_at_the_chosen_site,_before_it_settles_eV": {"r²SCAN": 3.95, "HSE06": 4.38, "DD-PBE0": 5.54, "HISS": 5.45, "HSE06, relaxed": 4.39}}, {"charge": "+1", "starting_structures": "7, of which 1 gave electrons to the conduction band", "trapped_electrons": {"of_the_highest_filled_level": "Ga with 3 O has 24% (and gains 0.45 e), Zn with 3 O has 20% (and gains 0.28 e)", "closest_of_those_metals": "Ga–Zn at 2.78 Å, against 3.12 in the perfect film"}, "film's_change": {"furthest_move": "O by 1.57 Å", "move_over_0.5_Å": "5 O, 3 Zn and 1 Ga", "bonds_broken": "6 Zn–O", "bonds_made": "1 Ga–O and 3 Zn–O"}, "trapped_electrons'_Kohn–Sham_level_eV": {"r²SCAN": -1.45, "HSE06": -2.22, "DD-PBE0": -3.38, "HISS": -2.92, "HSE06, relaxed": -2.11}, "formation_energy_eV": {"r²SCAN": 4.89, "HSE06": 5.14, "DD-PBE0": 5.78, "HISS": 5.93, "HSE06, relaxed": 5.16}, "of_which_the_images'_correction_in_r²SCAN_eV": 0.1}, {"charge": "0", "starting_structures": "31, of which 1 gave electrons to the conduction band", "trapped_electrons": {"of_the_highest_filled_level": "Zn with 3 O has 16% (and gains 0.54 e), Ga with 3 O has 15% (and gains 0.58 e), Zn with 4 O has 7% (and gains 0.19 e)", "closest_of_those_metals": "Zn–Ga at 2.48 Å, against 3.12 in the perfect film"}, "film's_change": {"furthest_move": "O by 1.47 Å", "move_over_0.5_Å": "2 O and 3 Zn", "bonds_broken": "4 Zn–O", "bonds_made": "2 Ga–O and 2 Zn–O"}, "atoms_within_3.5_Å_xyz": "Zn 1.37 0.21 -0.22; Ga -0.47 1.13 1.15; Zn -0.65 -1.56 -0.86; O -0.97 2.60 0.10; O 2.33 -1.27 -0.85; O 1.44 1.83 -1.67; O -2.03 0.62 1.96; O -2.00 -2.10 0.92; Ga -0.23 2.63 -1.60; O 2.89 1.28 0.84; O 0.50 1.92 2.60; O -2.32 -1.37 -1.94; Ga -3.13 -0.67 1.26", "trapped_electrons'_Kohn–Sham_level_eV": {"r²SCAN": -1.61, "HSE06": -2.41, "DD-PBE0": -3.54, "HISS": -3.06, "HSE06, relaxed": -2.33}, "formation_energy_eV": {"r²SCAN": 3.81, "HSE06": 3.75, "DD-PBE0": 3.91, "HISS": 4.27, "HSE06, relaxed": 3.74}}], "level_(+2/0)_from_the_conduction_edge_eV": {"r²SCAN": 0.45, "HSE06": 0.25, "DD-PBE0": -0.2, "HISS": 0.07, "HSE06, relaxed": 0.22}, "stable_charge_at_the_conduction_edge,_before_any_hop": {"r²SCAN": "+2", "HSE06": "+2", "DD-PBE0": "0", "HISS": "+2", "HSE06, relaxed": "+2"}, "those_methods_agree_on_it": false, "levels_with_every_charge_at_the_chosen_site_eV": {"(+2/0)": {"r²SCAN": -0.07, "HSE06": -0.31, "DD-PBE0": -0.82, "HISS": -0.59, "HSE06, relaxed": -0.32}, "(+2/+1)": {"r²SCAN": 0.93, "HSE06": 0.76, "DD-PBE0": 0.24, "HISS": 0.48, "HSE06, relaxed": 0.77}, "(+1/0)": {"r²SCAN": -1.08, "HSE06": -1.38, "DD-PBE0": -1.88, "HISS": -1.66, "HSE06, relaxed": -1.41}}, "correlation_energy_U_there,_the_second_electron's_level_less_the_first's_eV": {"r²SCAN": -2.01, "HSE06": -2.14, "DD-PBE0": -2.12, "HISS": -2.14, "HSE06, relaxed": -2.18}, "notes": ["At charge +2, the film doesn't go back once the defect is undone, but in r²SCAN stays 0.31 eV over where it began."], "note_on_the_runs": "A run of rough relaxations has up to four, with the time of all and the steps of the longest.", "run_times": ["rough r²SCAN relaxations of a search, in our DFT code, 52 runs (161 to 162 atoms): 86 to 1,706 s each on 4 vCPUs (AMD EPYC, Intel Xeon).", "relaxations with a learned potential, and not DFT, 2 runs (161 atoms): 4 to 5 s each on one shared H100.", "r²SCAN relaxation and single point, in our DFT code, 6 runs (161 to 162 atoms): 154 to 408 s each on 8 vCPUs (AMD EPYC, Intel Xeon).", "single points in HSE06, DD-PBE0, HISS, with the search for lower states, in our DFT code, 3 runs (161 atoms): 40 to 49 s each on one H100.", "HSE06 relaxation and single point, in our DFT code, 3 runs (161 atoms): 23 to 28 s each on one H100.", "single points in HSE06, DD-PBE0, HISS, with the search for lower states, in our DFT code (161 atoms): 4,163 s on 16 vCPUs (AMD EPYC).", "HSE06 relaxation and single point, in our DFT code (161 atoms): 2,271 s on 16 vCPUs (Intel Xeon).", "the molecule O₂ in each method, in our DFT code (2 atoms): 79 s on one H200.", "r²SCAN force constants by finite differences, in our DFT code (162 atoms): 307 s on 8 vCPUs (Intel Xeon).", "rough r²SCAN relaxations of a search, in our DFT code (162 atoms): 8 s on one H200.", "r²SCAN relaxation and single point, in our DFT code (162 atoms): 13 s on one H200.", "single points in HSE06, DD-PBE0, HISS, with the search for lower states, in our DFT code (162 atoms): 40 s on one H200.", "HSE06 relaxation and single point, in our DFT code (162 atoms): 18 s on one H200.", "single points in r²SCAN, HSE06, DD-PBE0, HISS, with the search for lower states, in our DFT code (162 atoms): 104 s on one H200.", "single points in HSE06, with the search for lower states, in our DFT code (162 atoms): 31 s on one H200."]}